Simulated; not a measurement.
{"formula": "Sb16Te3", "space_group": "R-3m", "property": "Mössbauer parameters", "of": {"nucleus": "121Sb"}, "method": {"name": "r²SCAN+rVV10", "program": "dft", "known_error": "In our tests its isomer shifts missed 16 measured ones by 0.5 mm/s on average, and its quadrupole couplings missed 83 measured ones of various elements, three of them Sb's, by 10% in the median."}, "notes": ["The parameters are for atoms at rest. Velocities are for the γ ray of 37.13 keV. The coupling is eQVzz, for the ground level's tabulated quadrupole moment Q of −543 mb (Stone, IAEA, INDC(NDS)-0833, 2021). A site's number counts its element's sites in the structure's order.", "The isomer shift is against InSb, from the density at the nucleus by a straight line that is fitted to the measured shifts of 16 sites. In our tests that line put InSb itself at +0.47 mm/s, and not at zero. How well it ranks similar crystals hasn't been tested.", "Spin–orbit coupling is left out, which can move the gradients at and beside Sb and Te. In our tests it moved some heavy elements' by next to nothing, and Bi's in Bi₂Se₃ by over half."], "caution": "Some of these results are doubtful; see the notes after them.", "values": {"sites": {"Sb1": {"isomer_shift_mm_per_s": -3.11, "quadrupole_coupling_mm_per_s": 2.35, "Vzz_1e21_V_per_m2": -5.36, "asymmetry": 0, "Vzz_axis": "along c"}, "Sb2": {"isomer_shift_mm_per_s": -2.58, "quadrupole_coupling_mm_per_s": 2.67, "Vzz_1e21_V_per_m2": -6.1, "asymmetry": 0, "Vzz_axis": "along c"}, "Sb3": {"isomer_shift_mm_per_s": -2.61, "quadrupole_coupling_mm_per_s": 2.57, "Vzz_1e21_V_per_m2": -5.87, "asymmetry": 0, "Vzz_axis": "along c"}, "Sb4": {"isomer_shift_mm_per_s": -2.63, "quadrupole_coupling_mm_per_s": 2.57, "Vzz_1e21_V_per_m2": -5.87, "asymmetry": 0, "Vzz_axis": "along c"}, "Sb5": {"isomer_shift_mm_per_s": -2.5, "quadrupole_coupling_mm_per_s": 2.46, "Vzz_1e21_V_per_m2": -5.61, "asymmetry": 0, "Vzz_axis": "along c"}, "Sb6": {"isomer_shift_mm_per_s": -5.9, "quadrupole_coupling_mm_per_s": -0.45, "Vzz_1e21_V_per_m2": 1.03, "asymmetry": 0, "Vzz_axis": "along c"}, "Sb7": {"isomer_shift_mm_per_s": -2.65, "quadrupole_coupling_mm_per_s": 2.7, "Vzz_1e21_V_per_m2": -6.15, "asymmetry": 0, "Vzz_axis": "along c"}, "Sb8": {"isomer_shift_mm_per_s": -2.61, "quadrupole_coupling_mm_per_s": 2.59, "Vzz_1e21_V_per_m2": -5.92, "asymmetry": 0, "Vzz_axis": "along c"}}, "mean_isomer_shift_mm_per_s": -3.07}, "structure": {"cell": {"a": 4.321, "c": 109.71}, "sites": [["Sb", "6c", 0, 0, 0.056], ["Sb", "6c", 0, 0, 0.1045], ["Sb", "6c", 0, 0, 0.1598], ["Sb", "6c", 0, 0, 0.2081], ["Sb", "6c", 0, 0, 0.2635], ["Sb", "6c", 0, 0, 0.3156], ["Sb", "6c", 0, 0, 0.4241], ["Sb", "6c", 0, 0, 0.4724], ["Te", "3a", 0, 0, 0], ["Te", "6c", 0, 0, 0.3665]], "relaxed_in": "r²SCAN+rVV10", "starting_structure": "a calculated one from the Materials Project"}, "ground_state": {"method": "r²SCAN+rVV10", "program": "dft", "energy_above_hull_meV_per_atom": 2, "magnetic_order": "none"}, "notes_on_the_results": {"notes": ["At Sb6, a coarser mesh of k-points changes the quadrupole coupling by 0.10 mm/s.", "By Löwdin's projections, Sb2's valence shell holds 1.78 s and 3.19 p electrons, of which the p orbital along the axis of Vzz holds 1.12 electrons, and the two across it 1.03 each on average; Sb7's valence shell holds 1.78 s and 3.18 p electrons, of which the p orbital along the axis of Vzz holds 1.12 electrons, and the two across it 1.03 each on average; Sb8's valence shell holds 1.78 s and 3.19 p electrons, of which the p orbital along the axis of Vzz holds 1.12 electrons, and the two across it 1.03 each on average. These counts move charge from anions to cations, so they compare only between sites with like neighbours, and to about 0.03 electron. In our tests an imbalance of under 0.2 electron followed the gradient poorly. In a few test crystals an s electron was worth about −19 mm/s of shift, and a p electron +1.", "The remaining notes are on the crystal's structure and ground state.", "The ground state's bands, in r²SCAN+rVV10, touch or overlap only slightly, and that functional can close a real gap."]}, "run_times": {"this_property": ["r²SCAN+rVV10 single point with electric field gradients, 2 runs (19 atoms): 30 s (169 k-points) and 41 s (484 k-points) on 16 vCPUs (AMD EPYC).", "r²SCAN+rVV10 single point (19 atoms, 169 k-points): 40 s on 16 vCPUs (AMD EPYC).", "Together these used 30 vCPU-minutes."]}}